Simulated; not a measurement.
{"material": "ZrIr₃ on 3C-SiC(110)", "family": "contacts to silicon carbide", "design": {"semiconductor": "3C-SiC", "face": "(110)", "contact": "ZrIr3"}, "name": "ZrIr₃ on 3C-SiC(110)", "semiconductor": "3C-SiC", "semiconductor_face": "(110)", "contact": "ZrIr3", "contact_structure": "relaxed from COD 1523584", "contact_space_group": "Pm-3m", "spin": "none, so any magnetic order is left out", "terminating_element": null, "segregated_element": null, "method": "Periodic cells of alternating semiconductor and contact, each with two interfaces and its own orientation of the contact, which takes the strain. The learned potential PET-MAD chose each cell's endings and arrangement. Our DFT code then relaxed all but the semiconductor's middle in r²SCAN (PAW, 480 eV). A barrier joins r²SCAN's Fermi level to the bulk's HSE06 band edges through the electrostatic potential in that middle, with spin–orbit coupling in the valence edge. It and the interface energy are means of the cell's two interfaces. The interface energy is against the bulk semiconductor and the strained contact, whose strain energy is the learned potential's, at the chemical potentials given, which are in the middle of any range that is left free, and against the pure element for any added atoms. That with no reservoir has each cell at the potentials that favour it least, of those that the two crystals allow. A relaxation has settled once its forces are under 0.12 eV/Å and the next step promises under 0.03 eV, or once they are under 0.35 eV/Å and two steps have gained under 0.03 eV.", "check_against_measurements": {"summary": "This method failed its comparison with measurements on such contacts. Against 8 published barriers of cleanly laid or reacted contacts on bare 6H-SiC, it was 0.39 eV off (root mean square), and 0.18 eV too high on average. Seven more, on oxygen-covered 3C-SiC, were 0.71 eV too low. Over all 15, the difference between two contacts was 0.51 eV off, which is worse than the 0.41 eV of predicting none, and had the right sign in only 12 of 23 pairs that differ by 0.2 eV or more. Most compounds, and interface energies, are unchecked. The calculated gaps are 0.11 to 0.14 eV under the measured ones in Hara's thesis (Kyoto University). So these values are this method's, and aren't known to be a real contact's.", "properties": {}}, "notes": ["with one cell, the barrier is that of the arrangement found, and another search could give a different one", "every interface is clean and at 0 K; the search lets the outer 3 to 4 Å of each crystal mix, which for a reactive metal can take up most or all of the contact, as that may be only 11 Å thick", "the search is short and can miss the lowest arrangement, and the barriers have no image lowering or band bending", "the k-mesh is shifted to leave out the zone's centre, so states at a band's very edge aren't sampled; a negative barrier means that the Fermi level lies in the band, and its size is rough", "VASP supplied the band edges' small steps from the k-mesh to the true extrema, and the spin–orbit shift"], "electron_barrier_eV": 0.81, "hole_barrier_eV": 1.41, "hse06_band_gap_eV": 2.22, "interface_energy_J_per_m2": 1.66, "interface_energy_with_no_reservoir_J_per_m2": 2.23, "values_are": "means over the cells", "cells_without_a_result": 0, "barrier_standard_error_eV": 0.27, "barrier_standard_error_is": "from the 0.27 eV by which such a contact's cells usually scatter", "chemical_potentials_against_the_elements_eV": {"Si": -0.36, "C": -0.36, "Zr": -1.61, "Ir": -0.54}, "cells": [{"contact_face": "(110)", "contact_strains_percent": [-4.7, -4.7], "area_angstrom2": 40.2, "formula": "C39Ir26Si41Zr10", "electron_barrier_eV": 0.81, "hole_barrier_eV": 1.41, "interface_energy_J_per_m2": 1.66, "rough_electron_barriers_at_the_semiconductors_upper_and_lower_faces_from_the_field_in_its_middle_eV": [0.59, 1.03], "k_mesh": [6, 4, 1], "largest_force_eV_per_angstrom": 0.104, "relaxation_settled": true, "thickest_mixed_layer_angstrom": 0.0, "contact_atoms": 36, "contact_atoms_over_3.6_angstrom_from_the_semiconductors": 24, "structure_from_the_learned_potential": {"lattice_angstrom": [[3.079, 4.354, 0.0], [-6.157, 4.354, 0.0], [3.459, -0.407, 34.632]], "species": ["Ir", "Ir", "Ir", "Ir", "Ir", "Zr", "Zr", "Ir", "Ir", "C", "Si", "Si", "C", "Si", "Si", "Si", "C", "Si", "C", "C", "C", "C", "Si", "C", "Si", "Si", "Si", "C", "Si", "C", "Si", "C", "Si", "C", "Si", "C", "Si", "C", "Si", "C", "Si", "C", "Si", "C", "Si", "C", "Si", "C", "Si", "C", "Si", "C", "Si", "C", "Si", "C", "Si", "C", "Si", "C", "Si", "C", "Si", "C", "Si", "C", "Si", "C", "Si", "C", "Si", "C", "Si", "C", "C", "Si", "Si", "C", "Si", "C", "C", "Si", "Si", "C", "Si", "C", "Si", "C", "Si", "Zr", "Ir", "Zr", "Ir", "Ir", "Ir", "Ir", "Ir", "Ir", "Zr", "Zr", "Ir", "Ir", "Ir", "Ir", "Zr", "Zr", "Ir", "Ir", "Ir", "Ir", "Ir", "Ir", "Zr", "Zr", "Ir", "Ir"], "cartesian_positions_angstrom": [[2.219, 4.113, -13.691], [0.669, 1.914, -13.709], [-2.355, 4.109, -13.585], [-0.828, 6.249, -13.588], [-0.022, 4.008, -12.306], [-4.724, 4.104, -12.238], [-1.654, 1.936, -11.993], [-4.035, 6.922, -11.526], [-1.609, 5.66, -10.986], [-4.68, 5.341, -10.071], [0.155, 4.357, -10.012], [2.945, 4.286, -9.936], [-1.492, 1.14, -9.886], [-3.119, 4.359, -9.897], [-1.552, 6.517, -8.611], [-4.631, 6.488, -8.52], [0.016, 3.27, -8.478], [-1.519, 2.2, -8.434], [-3.072, 3.249, -8.425], [-3.096, 7.578, -8.413], [-1.535, 5.438, -6.991], [-4.633, 5.433, -6.939], [0.016, 4.368, -6.938], [-1.528, 1.099, -6.9], [-3.087, 4.363, -6.917], [-0.006, -0.016, -6.907], [-1.538, 6.526, -5.415], [-3.079, 3.268, -5.384], [-4.622, 6.528, -5.397], [-3.079, 7.608, -5.376], [-1.536, 2.183, -5.378], [0.001, 3.273, -5.393], [-3.079, 4.354, -3.848], [-1.539, 5.442, -3.848], [-6.157, 4.354, -3.848], [-4.618, 5.442, -3.848], [0.0, 4.354, -3.848], [-1.539, 1.088, -3.848], [-1.539, 6.531, -2.309], [-3.079, 3.265, -2.309], [-4.618, 6.531, -2.309], [-3.079, 7.619, -2.309], [-1.539, 2.177, -2.309], [0.0, 3.265, -2.309], [-3.079, 4.354, -0.77], [-1.539, 5.442, -0.77], [-6.157, 4.354, -0.77], [-4.618, 5.442, -0.77], [0.0, 4.354, -0.77], [-1.539, 1.088, -0.77], [-1.539, 6.531, 0.77], [-3.079, 3.265, 0.77], [-4.618, 6.531, 0.77], [-3.079, 7.619, 0.77], [-1.539, 2.177, 0.77], [0.0, 3.265, 0.77], [-3.079, 4.354, 2.309], [-1.539, 5.442, 2.309], [-6.157, 4.354, 2.309], [-4.618, 5.442, 2.309], [0.0, 4.354, 2.309], [-1.539, 1.088, 2.309], [-1.539, 6.531, 3.848], [-3.079, 3.265, 3.848], [-4.618, 6.531, 3.848], [-3.079, 7.619, 3.848], [-1.539, 2.177, 3.848], [0.0, 3.265, 3.848], [-3.086, 4.346, 5.391], [-1.545, 5.435, 5.396], [-6.146, 4.359, 5.392], [-4.61, 5.444, 5.373], [-0.002, 4.356, 5.371], [-1.542, 1.088, 5.41], [-0.002, 3.239, 6.877], [1.554, 2.196, 6.906], [-1.545, 6.509, 6.939], [-3.058, 7.617, 6.939], [-1.546, 2.177, 6.969], [-3.094, 3.242, 6.96], [-4.613, 5.523, 8.382], [0.032, 4.321, 8.374], [-3.177, 4.394, 8.44], [1.538, 5.424, 8.466], [-6.091, 4.409, 8.464], [-1.54, 5.345, 8.477], [-1.319, 6.294, 10.076], [-3.555, 3.558, 10.134], [1.453, 4.983, 10.358], [-4.389, 5.951, 10.643], [-2.744, 8.032, 10.737], [-1.228, 3.631, 10.813], [-0.472, 1.533, 12.238], [-2.009, 5.838, 12.285], [-3.564, 3.732, 12.297], [1.078, 3.668, 12.312], [-1.231, 3.683, 13.671], [-4.321, 5.863, 13.708], [0.302, 5.869, 13.747], [-2.785, 8.041, 13.794], [-2.011, 5.858, 15.164], [1.061, 3.682, 15.198], [-3.553, 3.687, 15.152], [-0.471, 1.514, 15.194], [-4.31, 5.856, 16.647], [-1.258, 3.696, 16.613], [-2.769, 8.03, 16.627], [0.281, 5.874, 16.628], [-3.534, 3.682, 18.104], [-0.489, 1.524, 18.051], [-1.999, 5.849, 18.103], [1.042, 3.694, 18.058], [-2.796, 8.055, 19.416], [0.314, 5.85, 19.574], [-4.359, 5.896, 19.573], [-1.211, 3.656, 19.574]]}, "structure_relaxed_in_r2scan": {"lattice_angstrom": [[3.079, 4.354, 0.0], [-6.157, 4.354, 0.0], [3.531, -0.436, 34.649]], "species": ["Ir", "Ir", "Ir", "Ir", "Ir", "Zr", "Zr", "Ir", "Ir", "C", "Si", "Si", "C", "Si", "Si", "Si", "C", "Si", "C", "C", "C", "C", "Si", "C", "Si", "Si", "Si", "C", "Si", "C", "Si", "C", "Si", "C", "Si", "C", "Si", "C", "Si", "C", "Si", "C", "Si", "C", "Si", "C", "Si", "C", "Si", "C", "Si", "C", "Si", "C", "Si", "C", "Si", "C", "Si", "C", "Si", "C", "Si", "C", "Si", "C", "Si", "C", "Si", "C", "Si", "C", "Si", "C", "C", "Si", "Si", "C", "Si", "C", "C", "Si", "Si", "C", "Si", "C", "Si", "C", "Si", "Zr", "Ir", "Zr", "Ir", "Ir", "Ir", "Ir", "Ir", "Ir", "Zr", "Zr", "Ir", "Ir", "Ir", "Ir", "Zr", "Zr", "Ir", "Ir", "Ir", "Ir", "Ir", "Ir", "Zr", "Zr", "Ir", "Ir"], "cartesian_positions_angstrom": [[2.178, 4.148, -13.692], [0.609, 1.95, -13.704], [-2.369, 4.125, -13.61], [-0.889, 6.275, -13.554], [-0.053, 4.017, -12.298], [-4.724, 4.151, -12.206], [-1.704, 1.937, -12.009], [-3.982, 6.936, -11.629], [-1.606, 5.71, -10.931], [-4.667, 5.341, -10.079], [0.124, 4.377, -9.994], [2.934, 4.259, -9.949], [-1.501, 1.139, -9.901], [-3.114, 4.336, -9.909], [-1.547, 6.531, -8.586], [-4.628, 6.475, -8.522], [0.017, 3.268, -8.485], [-1.516, 2.195, -8.434], [-3.062, 3.254, -8.421], [-3.101, 7.579, -8.407], [-1.531, 5.441, -6.984], [-4.631, 5.429, -6.937], [0.016, 4.365, -6.937], [-1.529, 1.097, -6.901], [-3.079, 4.363, -6.912], [-0.008, -0.017, -6.902], [-1.536, 6.528, -5.412], [-3.077, 3.268, -5.382], [-4.622, 6.527, -5.396], [-3.08, 7.607, -5.373], [-1.536, 2.182, -5.38], [0.002, 3.271, -5.393], [-3.079, 4.354, -3.848], [-1.539, 5.442, -3.848], [-6.157, 4.354, -3.848], [-4.618, 5.442, -3.848], [0.0, 4.354, -3.848], [-1.539, 1.088, -3.848], [-1.539, 6.531, -2.309], [-3.079, 3.265, -2.309], [-4.618, 6.531, -2.309], [-3.079, 7.619, -2.309], [-1.539, 2.177, -2.309], [0.0, 3.265, -2.309], [-3.079, 4.354, -0.77], [-1.539, 5.442, -0.77], [-6.157, 4.354, -0.77], [-4.618, 5.442, -0.77], [0.0, 4.354, -0.77], [-1.539, 1.088, -0.77], [-1.539, 6.531, 0.77], [-3.079, 3.265, 0.77], [-4.618, 6.531, 0.77], [-3.079, 7.619, 0.77], [-1.539, 2.177, 0.77], [0.0, 3.265, 0.77], [-3.079, 4.354, 2.309], [-1.539, 5.442, 2.309], [-6.157, 4.354, 2.309], [-4.618, 5.442, 2.309], [0.0, 4.354, 2.309], [-1.539, 1.088, 2.309], [-1.539, 6.531, 3.848], [-3.079, 3.265, 3.848], [-4.618, 6.531, 3.848], [-3.079, 7.619, 3.848], [-1.539, 2.177, 3.848], [0.0, 3.265, 3.848], [-3.088, 4.351, 5.391], [-1.546, 5.438, 5.394], [-6.149, 4.362, 5.392], [-4.613, 5.448, 5.374], [-0.006, 4.356, 5.373], [-1.546, 1.087, 5.408], [-0.012, 3.239, 6.873], [1.547, 2.201, 6.906], [-1.552, 6.522, 6.93], [-3.068, 7.625, 6.937], [-1.549, 2.175, 6.962], [-3.092, 3.248, 6.959], [-4.621, 5.519, 8.386], [0.011, 4.291, 8.389], [-3.176, 4.4, 8.444], [1.528, 5.406, 8.465], [-6.098, 4.406, 8.46], [-1.542, 5.371, 8.46], [-1.318, 6.302, 10.058], [-3.559, 3.579, 10.15], [1.478, 4.954, 10.339], [-4.351, 5.905, 10.65], [-2.744, 8.024, 10.746], [-1.202, 3.592, 10.829], [-0.455, 1.539, 12.214], [-1.973, 5.836, 12.257], [-3.539, 3.717, 12.289], [1.102, 3.678, 12.318], [-1.222, 3.686, 13.665], [-4.296, 5.863, 13.716], [0.323, 5.87, 13.765], [-2.766, 8.046, 13.792], [-1.994, 5.856, 15.188], [1.078, 3.683, 15.201], [-3.532, 3.693, 15.181], [-0.45, 1.516, 15.204], [-4.299, 5.861, 16.657], [-1.234, 3.692, 16.614], [-2.75, 8.031, 16.635], [0.306, 5.874, 16.633], [-3.517, 3.688, 18.104], [-0.472, 1.528, 18.046], [-1.98, 5.849, 18.099], [1.057, 3.699, 18.068], [-2.768, 8.049, 19.415], [0.331, 5.85, 19.566], [-4.347, 5.888, 19.563], [-1.184, 3.654, 19.62]]}}], "notes_on_the_results": {"notes": ["the search could add or remove atoms at the chemical potentials given, as if from a reservoir, and the interface energy includes what that gained; had the two crystals been their only source, with pure elements left over, the same cells would give 2.23 J/m², or less if those elements reacted in turn"]}, "run_times": ["structure search with the learned potential PET-MAD (116 atoms): 629 s on 16 vCPUs (Intel Xeon).", "r²SCAN relaxation in our DFT code (116 atoms): 426 s on 16 vCPUs (AMD EPYC).", "r²SCAN single point in our DFT code (116 atoms): 437 s on 16 vCPUs (AMD EPYC)."]}